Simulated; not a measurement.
{"formula": "C9H6N2O", "space_group": "P-1", "property": "band gap", "method": {"name": "HSE06, without phonons or spin–orbit coupling, but for the values that name the coupling", "program": "dft", "known_error": "In our tests on crystals of molecules or rare-gas atoms, HSE06's gap was 2 to 4.6 eV narrower than our G₀W₀'s and 3.8 narrower than one measured band gap, though 0.3 above one edge of absorption."}, "notes": ["Coordinates of k are in the reciprocal axes of the conventional cell."], "values": {"band_gap_eV": 4.26, "gap_type": "indirect", "valence_top_at": "zone-boundary point k = (0.5, 0.5, 0.5)", "conduction_bottom_at": "zone-boundary point k = (0, 0, 0.5)", "least_direct_gap_eV": 4.3, "least_direct_gap_at": "zone-boundary point k = (0, 0, 0.5)", "band_gap_with_spin_orbit_eV": 4.26}, "structure": {"cell": {"a": 7.192, "b": 7.585, "c": 15.279, "alpha": 86.2, "beta": 86.23, "gamma": 66.61}, "sites": [["C", "2i", 0.0398, 0.1724, 0.2281], ["C", "2i", 0.1656, 0.792, 0.7965], ["C", "2i", 0.1554, 0.3287, 0.6824], ["C", "2i", 0.1725, 0.2949, 0.1022], ["C", "2i", 0.1846, 0.808, 0.5517], ["C", "2i", 0.1918, 0.1435, 0.0509], ["C", "2i", 0.2024, 0.5998, 0.1182], ["C", "2i", 0.2262, 0.4446, 0.0658], ["C", "2i", 0.2261, 0.4737, 0.548], ["C", "2i", 0.2326, 0.6405, 0.5042], ["C", "2i", 0.2695, 0.1397, 0.9648], ["C", "2i", 0.2763, 0.3077, 0.5021], ["C", "2i", 0.2878, 0.6394, 0.4146], ["C", "2i", 0.3019, 0.4392, 0.979], ["C", "2i", 0.3252, 0.2859, 0.9288], ["C", "2i", 0.3313, 0.3095, 0.4131], ["C", "2i", 0.3377, 0.4737, 0.369], ["C", "2i", 0.3568, 0.186, 0.702], ["H", "2i", 0.0379, 0.1882, 0.2984], ["H", "2i", 0.071, 0.3826, 0.7436], ["H", "2i", 0.0742, 0.2614, 0.6479], ["H", "2i", 0.1429, 0.0263, 0.2131], ["H", "2i", 0.1519, 0.0266, 0.0775], ["H", "2i", 0.2712, 0.178, 0.5342], ["H", "2i", 0.2887, 0.019, 0.9256], ["H", "2i", 0.2901, 0.7696, 0.3818], ["H", "2i", 0.342, 0.5556, 0.952], ["H", "2i", 0.3711, 0.1797, 0.3774], ["H", "2i", 0.3901, 0.279, 0.8625], ["H", "2i", 0.3811, 0.4719, 0.2997], ["O", "2i", 0.1049, 0.3138, 0.1875], ["O", "2i", 0.1673, 0.4916, 0.6344], ["N", "2i", 0.1461, 0.9446, 0.5909], ["N", "2i", 0.1806, 0.7272, 0.1613], ["N", "2i", 0.3283, 0.7589, 0.8167], ["N", "2i", 0.4825, 0.9228, 0.282]], "relaxed_in": "r²SCAN+rVV10", "starting_structure": "a measured one from the Crystallography Open Database"}, "ground_state": {"method": "r²SCAN+rVV10", "program": "dft", "energy_above_hull_meV_per_atom": 340, "band_gap_eV": 3.46, "magnetic_order": "none"}, "notes_on_the_results": {"notes": ["Spin–orbit coupling doesn't change the gap in r²SCAN on this structure, and so is taken not to change HSE06's.", "The remaining notes are on the crystal's structure and ground state.", "Its volume ends 9% smaller than in the measured structure from which it began. The calculation leaves out thermal and zero-point expansion."]}, "run_times": {"this_property": ["HSE06 single point with band energies (72 atoms, 12 k-points, bands at 6 k-points): 62 s on 32 vCPUs (Intel Xeon).", "r²SCAN single point, 2 runs (72 atoms): 16 s (12 k-points) and 17 s (60 k-points) on 16 vCPUs.", "r²SCAN single point with band energies, 2 runs (72 atoms, 12 k-points): 11 s (bands at 15 k-points) and 23 s (bands at 63 k-points) on 16 vCPUs (AMD EPYC).", "r²SCAN+SOC single point with band energies (72 atoms, 12 k-points, with a search for the band edges over many further k-points): 57 s on 16 vCPUs (AMD EPYC).", "Together these used 66 vCPU-minutes.", "Of these, the runs added for a study of the band edges with spin–orbit coupling (methods run: r²SCAN, r²SCAN+SOC) used 33 vCPU-minutes.", "A calculation may also rest on runs that weren't added for it."]}}